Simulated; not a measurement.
{"formula": "Cu6CrO8", "space_group": "Fm-3m", "property": "magnetic ground state among collinear orders", "method": {"name": "r²SCAN+U (U = 1 eV on Cr)", "program": "dft", "known_error": "On oxides and halides with a U in our tests, it told rightly whether a magnet has a net moment or is an antiferromagnet in 158 of 184, missed measured ordered moments by 0.3 μB on average, and gave an order to 10 of 11 that really have none. Its competing phases and elements may have used any of our builds. Put on one zero, their energies agreed within 0.13 meV per atom in nine of ten, but about one magnetic run in fifty ended in another state."}, "notes": ["The moments are spins alone, and a site's is that within a sphere whose radius is about 0.4 of its atom's shortest bond.", "r²SCAN binds monovalent Cu in oxides too weakly against divalent Cu and the metal, by about 0.1 eV for each Cu atom in our test against measurement. So it makes Cu₂O unstable against CuO and Cu, though the real one is stable."], "caution": "Some of these results are doubtful; see the notes after them.", "structure": {"cell": {"a": 9.004}, "sites": [["Cu", "24d", 0, 0.25, 0.25], ["Cr", "4a", 0, 0, 0], ["O", "32f", 0.1358, 0.1358, 0.1358]], "relaxed_in": "r²SCAN+U (U = 1 eV on Cr)", "starting_structure": "a calculated one, made by putting other elements into a structure from the Materials Project or the Crystallography Open Database and relaxing it with the learned potential PET-OMat"}, "values": {"magnetic_order": "antiferromagnetic", "kind_of_order_is_decided_in_this_method": false, "net_moment_μB_per_formula_unit": 0.0, "site_moments_μB": {"Cu": [0.5, -0.5], "Cr": [2.21, -2.21], "O": [0.11, -0.11, 0.0]}, "list_of_orders": [{"order": "parallel spins on Cu and Cr with the smaller Cu opposed", "energy_meV_per_magnetic_atom": 0}, {"order": "spins opposed in 2/3 of the Cu–Cu pairs at 3.16 Å, 1/3 of the Cr–Cu pairs at 3.16 Å and 2/3 of the Cu–Cu pairs at 5.48 Å", "energy_meV_per_magnetic_atom": 1.0}, {"order": "spins opposed in none of the Cu–Cu pairs at 3.16 Å, all of the Cr–Cu pairs at 3.16 Å and none of the Cu–Cu pairs at 5.48 Å", "energy_meV_per_magnetic_atom": 1.3}]}, "ground_state": {"method": "r²SCAN+U", "program": "dft", "energy_above_hull_meV_per_atom": 96}, "notes_on_the_results": {"notes": ["By their coarse meshes of k-points, the list's energies can be several meV off.", "The magnetic order is undecided, since the lowest states are too close to rank with confidence. One of them has a net moment of 3.8 μB per formula unit, and the values are for another. Spins are opposed in 6/11 of the Cr–Cu pairs at 3.18 Å and in 7/10 of the Cu–Cu pairs at 3.18 Å.", "This is the lowest state found from 28 collinear starts. The list's distances and energies, per magnetic atom, are from rougher runs with fewer k-points, on the structure relaxed from parallel spins. The order that ends lowest has 2/3 of Cu–Cu at 3.16 Å, half of Cr–Cu at 3.16 Å and 1/3 of Cu–Cu at 5.48 Å opposed. With the two compared states relaxed and with the full k-points, this state lies 5.0 meV per magnetic atom below the state whose large Cu and Cr spins are parallel. The list leaves out further states, from +1.3 up. The atoms that count as magnetic here are 11/12 of the Cu and all of the Cr.", "In its magnetic order, a distortion shifts atoms by up to 0.01 Å, which is averaged out in the structure that is given.", "The electrons with a U may settle in several states, and this is the lowest that a search found in this cell. A run that starts from free atoms' orbitals, with high parallel spins, ends instead in another metallic state. That lies 13 meV per atom above the lowest state that a search of the orbitals finds, with both on a starting guess that a learned potential had relaxed and DFT hadn't.", "The crystal has moments on Cu, which has no U, and in our tests on such compounds so narrow a gap in r²SCAN+U was typically a seventh of HSE06's."]}}